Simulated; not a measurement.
{"formula": "Sc6Rh2Ga", "space_group": "Immm", "property": "plasma frequency and Fermi velocity", "method": {"name": "r²SCAN", "program": "The DFT code and BoltzTraP2 26.3.1", "known_error": "In our tests on 28 metals, its plasma frequencies missed the measured ones by 13% in the median and were mostly too high, most of all in the magnets Fe and FeSn, at 1.7 and 2.6 times the measured."}, "notes": ["BoltzTraP2 interpolated the bands from 1728 irreducible k-points. The sums over the Fermi surface are at 300 K, without spin–orbit coupling. The plasma frequency is Drude's, unscreened. All electrons are taken to have one mean free path λ, which isn't calculated. Correlations that make electrons heavier are left out."], "structure": {"cell": {"a": 8.755, "b": 8.822, "c": 9.53}, "sites": [["Sc", "8l", 0, 0.302, 0.24], ["Sc", "8m", 0.2012, 0, 0.1698], ["Sc", "8n", 0.282, 0.3195, 0], ["Rh", "4g", 0, 0.1661, 0], ["Rh", "4i", 0, 0, 0.3619], ["Ga", "2b", 0, 0.5, 0.5], ["Ga", "2d", 0.5, 0, 0.5]], "relaxed_in": "r²SCAN", "starting_structure": "a calculated one from the Alexandria database"}, "values": {"plasma_frequency_eV": 1.54, "rms_fermi_velocity_1e5_m_per_s": 1.36, "resistivity_times_mean_free_path_1e-16_ohm_m2": 32.4, "lowest_plasma_frequency_eV": 1.3, "highest_plasma_frequency_eV": 1.76, "resistivity_times_mean_free_path_along_best_axis_1e-16_ohm_m2": 24.2, "resistivity_times_mean_free_path_along_worst_axis_1e-16_ohm_m2": 41.4}, "ground_state": {"method": "r²SCAN", "program": "dft", "energy_above_hull_meV_per_atom": 36, "magnetic_order": "none"}, "notes_on_the_results": {"notes": ["The plasma frequency is 1.76 eV along a, 1.52 along b and 1.30 along c, with a root mean square of 1.54. On their own k-mesh, these sums have 1.00 states per eV and atom at the Fermi level.", "The resistivity times λ is 24.2 × 10⁻¹⁶ Ω m² along a, 37.1 along b and 41.4 along c, with a harmonic mean of 32.4."]}, "run_times": {"this_property": ["r²SCAN single point with band energies, 10 runs (18 atoms, 5×5×5 k-mesh): from 15 s (bands at 38 k-points) to 73 s (bands at 864 k-points) on 16 vCPUs (AMD EPYC), summing to 7.5 min.", "BoltzTraP2, band interpolation and Boltzmann transport, 5 runs (18 atoms, 8 bands): from 4 s (244 irreducible k-points) to 16 s (1,728 irreducible k-points) on 4 vCPUs (AMD EPYC), summing to 36 s.", "Together these used 2.0 vCPU-hours."]}}